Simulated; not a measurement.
{"formula": "Y4MgRu3", "space_group": "P4/mmm", "property": "plasma frequency and Fermi velocity", "method": {"name": "r²SCAN", "program": "The DFT code and BoltzTraP2 26.3.1", "known_error": "In our tests on 28 metals, its plasma frequencies missed the measured ones by 13% in the median and were mostly too high, most of all in the magnets Fe and FeSn, at 1.7 and 2.6 times the measured."}, "notes": ["BoltzTraP2 interpolated the bands from 770 irreducible k-points. The sums over the Fermi surface are at 300 K, without spin–orbit coupling. The plasma frequency is Drude's, unscreened. All electrons are taken to have one mean free path λ, which isn't calculated. Correlations that make electrons heavier are left out."], "values": {"plasma_frequency_eV": 4.03, "rms_fermi_velocity_1e5_m_per_s": 4.98, "resistivity_times_mean_free_path_1e-16_ohm_m2": 16.1, "lowest_plasma_frequency_eV": 3.68, "highest_plasma_frequency_eV": 4.64, "resistivity_times_mean_free_path_along_best_axis_1e-16_ohm_m2": 12.9, "resistivity_times_mean_free_path_along_worst_axis_1e-16_ohm_m2": 18.4}, "structure": {"cell": {"a": 4.866, "c": 7.096}, "sites": [["Y", "4i", 0, 0.5, 0.2672], ["Mg", "1a", 0, 0, 0], ["Ru", "1b", 0, 0, 0.5], ["Ru", "1c", 0.5, 0.5, 0], ["Ru", "1d", 0.5, 0.5, 0.5]], "relaxed_in": "r²SCAN", "starting_structure": "a calculated one from the Alexandria database"}, "ground_state": {"method": "r²SCAN", "program": "dft", "energy_above_hull_meV_per_atom": 43, "magnetic_order": "none"}, "notes_on_the_results": {"notes": ["The plasma frequency is 3.68 eV in the ab plane and 4.64 along c, with a root mean square of 4.03. On their own k-mesh, these sums have 0.52 states per eV and atom at the Fermi level.", "The resistivity times λ is 18.4 × 10⁻¹⁶ Ω m² in the ab plane and 12.9 along c, with a harmonic mean of 16.1."]}, "run_times": {"this_property": ["r²SCAN single point with band energies, 2 runs (8 atoms, 256 k-points): 15 s (bands at 126 k-points) and 16 s (bands at 60 k-points) on 4 vCPUs (AMD EPYC).", "r²SCAN single point with band energies, 5 runs (8 atoms, 256 k-points): from 9 s (bands at 320 k-points) to 17 s (bands at 770 k-points) on 16 vCPUs (AMD EPYC), summing to 59 s.", "BoltzTraP2, band interpolation and Boltzmann transport, 4 runs (8 atoms, 5 bands): from 3 s (60 irreducible k-points) to 7 s (770 irreducible k-points) on 4 vCPUs (AMD EPYC), summing to 18 s.", "Together these used 19 vCPU-minutes."]}}